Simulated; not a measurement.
{"formula": "Cu2HgGeTe2Se2", "space_group": "C2", "property": "optical response and colour of a metal", "method": {"name": "r²SCAN+rVV10", "program": "dft", "known_error": "In our tests on 21 metals, its reflectance near 633 nm missed the measured one by 4 percentage points in the median, but by 19 to 28 in copper, TiN and AuAl₂, and in an earlier test by 38 in VN."}, "notes": ["The spectrum is that of independent particles, without local fields or spin–orbit coupling. The free electrons' damping isn't calculated, but taken as 0.1 eV. The transitions between bands are smeared by 0.1 eV, and their lifetimes, which would smooth peaks and dips, are left out.", "A reflectance is a flat surface's at normal incidence, and the colour is that of its mirror reflection in daylight. They and ε are means over polarisations. The film is free-standing and has that mean ε, and the sunlight is AM1.5G. The sphere is far smaller than the wavelength, and a value for a range is a mean over photon energy. The dip is the lowest clear local minimum from 390 to 750 nm, and its place is only rough.", "r²SCAN+rVV10 puts the filled d bands of Cu too high, so any transitions from them begin too low, in a true metal by some tenths of an eV.", "The remaining notes are on the crystal's structure and ground state.", "r²SCAN+rVV10 puts Cu's and Ag's filled d levels too high, so such a compound's gap is typically 0.6 to 1.1 eV too narrow, and can close."], "caution": "Some of these results are doubtful; see the notes after them.", "values": {"unscreened_plasma_energy_of_free_electrons_eV": null, "polarisation_of_plasmon_and_onset": "none, as they are those of the mean ε", "lowest_plasmon_eV": null, "interband_onset_eV": null, "reflectance_percent": {"450 nm": 31, "550 nm": 32, "633 nm": 32, "650 nm": 33}, "permittivity_at_633_nm": {"ε1": 7.4, "ε2": 7.6}, "dip_in_reflectance": {"wavelength_nm": 460, "reflectance_percent": 31}, "interband_ε2": {"0.5 eV": 4.6, "0.75 eV": 5.1, "1 eV": 6.3, "1.25 eV": 10, "1.5 eV": 12, "2 eV": 7.3, "3 eV": 8.8, "5 eV": 8.7}, "colour_CIELAB": {"L*": 63, "a*": 0, "b*": -1, "C*": 1}, "sunlight_absorbed_by_an_opaque_piece_percent": 64, "daylight_through_a_10_nm_film_percent": 47, "width_of_hyperbolic_range_eV": 0.0, "absorption_of_a_small_sphere_in_water_um2_per_um3": {"400 to 700 nm": 9.9, "700 to 1350 nm": 4.2}, "mean_interband_ε2_from_800_to_2500_nm": 7.8}, "structure": {"cell": {"a": 12.838, "b": 5.965, "c": 5.95, "beta": 116.75}, "sites": [["Cu", "4c", 0.2498, 0, 0.2773], ["Hg", "2a", 0, 0.5035, 0], ["Ge", "2b", 0, 0.0315, 0.5], ["Te", "4c", 0.1416, 0.7773, 0.8699], ["Se", "4c", 0.134, 0.2424, 0.3976]], "relaxed_in": "r²SCAN+rVV10", "starting_structure": "a calculated one from the Open Quantum Materials Database"}, "ground_state": {"method": "r²SCAN+rVV10", "program": "dft", "energy_above_hull_meV_per_atom": 20, "magnetic_order": "none"}, "notes_on_the_results": {"notes": ["In this method it is a semimetal, whose few free carriers depend on how the Fermi level is smeared. Their plasma energy comes out about 0.2 eV, which is too rough to count as a value, and the plasmon gets none either.", "Up to 8 eV, the mean ε₂ of the transitions between bands has local peaks of 12 at 1.4 eV and 11 at 3.4 eV. It is already over 1 at 0.3 eV, the lowest energy that is looked at, so no onset is given.", "The absorption of a small sphere of it in water has no strong, clear peak between 0.5 and 5 eV, but rises to 44 μm² per μm³ by 5 eV. The sphere's plasmon needs ε₁ near −3.5 and a small ε₂.", "From 5.30 eV to 5.71 eV, ε₁ is negative for one polarisation and positive for another, and that is the widest of several such stretches. But to count as hyperbolic it has to be larger in size than ε₂ in both, and no such range is 0.05 eV wide. Within that stretch it comes nearest at 5.44 eV, where ε is −0.34 + 7.9i along b and 2.0 + 6.5i at 7° from a."]}, "run_times": {"this_property": ["r²SCAN+rVV10 single point with independent-particle optics (8 atoms, 288 k-points, 57 empty bands): 64 min on 16 vCPUs (AMD EPYC)."]}}